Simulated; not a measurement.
{"formula": "Gd2MoO6", "space_group": "I4_1/acd", "property": "altermagnetism and spin splitting", "method": {"name": "r²SCAN", "program": "dft", "known_error": "Its classing of a given order agreed with a second analysis for all 137 antiferromagnets in our tests, so it is as sure as the calculated order and structure."}, "notes": ["In the calculated order, spins are opposed in all of the Gd–Gd pairs at 3.62 Å and in none at 3.92 Å. The real crystal's pattern can be another.", "The remaining notes are on the crystal's structure and ground state.", "The gap in r²SCAN is typically 20 to 30% too narrow, by our tests.", "r²SCAN can choose the wrong magnetic order, or give one to a crystal that really has none."], "structure": {"origin_choice": 2, "cell": {"a": 5.548, "c": 31.24}, "sites": [["Gd", "16d", 0, 0.25, 0.0373], ["Mo", "8a", 0, 0.25, 0.375], ["O", "16e", 0.2427, 0, 0.25], ["O", "32g", 0.1722, 0.0741, 0.8382]], "relaxed_in": "r²SCAN", "starting_structure": "a guess, made by putting other elements into another crystal's structure, and relaxing or resizing it with learned potentials"}, "values": {"is_altermagnet": false, "largest_spin_moment_within_a_sphere_μB": 6.85, "best_other_order_less_best_altermagnet_meV_per_magnetic_atom": -0.9}, "ground_state": {"method": "r²SCAN", "program": "dft", "energy_above_hull_meV_per_atom": 9, "magnetic_order": "antiferromagnetic"}, "notes_on_the_results": {"notes": ["It isn't an altermagnet, since an inversion takes one spin's atoms to the other's, which makes the two spins' bands the same at every k-point. Of the orders that were searched, the best altermagnet lies 0.9 meV per Gd higher. That compares the best order of each sort on the structure and k-points of the search's rougher runs, and so leaves out what each gains by relaxing.", "The remaining notes are on the crystal's structure and ground state.", "The crystal lies 9 meV per atom above another structure of this formula, one from the Materials Project in space group C2/c."]}}